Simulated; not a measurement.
{"formula": "Rb4Ge(P2Se6)2", "space_group": "Pca2_1", "property": "relaxed structure and ground state", "method": {"name": "vdW-DF-cx", "program": "VASP 6.6.1", "in_general": "The crystal is relaxed with density functional theory in VASP, a plane-wave PAW code, using vdW-DF-cx, a nonlocal van der Waals functional, with spin. DFT starts from a learned potential's guess (PET-MAD or PET-OMat) where that lies near the starting structure, and from the starting structure too where the guess goes far. A few collinear magnetic orders are tried wherever a moment survives, and the relaxation keeps the starting symmetry unless such an order lowers it. All this is at 0 K, for perfectly ordered crystals, without zero-point energy, spin–orbit coupling or a Hubbard U. VASP gives the energies, forces and stresses, and our own optimiser moves the atoms and the cell, with the stress corrected for the finite cutoff."}, "values": {"volume_Å3_per_atom": 29.38, "density_g_per_cm3": 4.0, "formation_energy_eV_per_atom": -0.535, "band_gap_eV": 1.25, "least_direct_gap_eV": 1.26, "magnetic_order": "none"}, "structure": {"cell": {"a": 14.169, "b": 7.206, "c": 24.175}, "sites": [["Rb", "4a", 0.0263, 0.2101, 0], ["Rb", "4a", 0.119, 0.3164, 0.4], ["Rb", "4a", 0.1581, 0.702, 0.1303], ["Rb", "4a", 0.1874, 0.6811, 0.7739], ["Ge", "4a", 0.0876, 0.1465, 0.6938], ["P", "4a", 0.0414, 0.7573, 0.3076], ["P", "4a", 0.1054, 0.1885, 0.8435], ["P", "4a", 0.1116, 0.3642, 0.5626], ["P", "4a", 0.2157, 0.1276, 0.5757], ["Se", "4a", 0.0131, 0.7301, 0.0189], ["Se", "4a", 0.0493, 0.98, 0.2386], ["Se", "4a", 0.0513, 0.4856, 0.2685], ["Se", "4a", 0.0704, 0.4495, 0.6524], ["Se", "4a", 0.102, 0.9225, 0.884], ["Se", "4a", 0.1187, 0.917, 0.6243], ["Se", "4a", 0.1408, 0.4317, 0.8915], ["Se", "4a", 0.1427, 0.8212, 0.3711], ["Se", "4a", 0.1726, 0.2149, 0.1314], ["Se", "4a", 0.19, 0.5941, 0.5264], ["Se", "4a", 0.2048, 0.1844, 0.7649], ["Se", "4a", 0.2524, 0.0172, 0.4958]], "relaxed_in": "vdW-DF-cx", "starting_structure": "a measured one from the Crystallography Open Database", "before_relaxation": {"space_group": "Pca2_1", "cell": {"a": 14.188, "b": 7.357, "c": 24.291}, "sites": [["Rb", "4a", 0.0294, 0.2111, 0], ["Rb", "4a", 0.1237, 0.3074, 0.3995], ["Rb", "4a", 0.1662, 0.6952, 0.1264], ["Rb", "4a", 0.1766, 0.6883, 0.7736], ["Ge", "4a", 0.08, 0.1574, 0.6939], ["P", "4a", 0.0488, 0.7488, 0.3057], ["P", "4a", 0.096, 0.1982, 0.841], ["P", "4a", 0.108, 0.3542, 0.5614], ["P", "4a", 0.2109, 0.1284, 0.5774], ["Se", "4a", 0.0144, 0.7388, 0.0187], ["Se", "4a", 0.0558, 0.9624, 0.2372], ["Se", "4a", 0.0603, 0.4869, 0.2678], ["Se", "4a", 0.0669, 0.4436, 0.649], ["Se", "4a", 0.0948, 0.941, 0.881], ["Se", "4a", 0.1139, 0.9334, 0.6271], ["Se", "4a", 0.1322, 0.4314, 0.8887], ["Se", "4a", 0.1488, 0.8162, 0.3677], ["Se", "4a", 0.1784, 0.2152, 0.1311], ["Se", "4a", 0.1843, 0.5721, 0.5247], ["Se", "4a", 0.1934, 0.1947, 0.7644], ["Se", "4a", 0.2451, 0.0124, 0.5003]]}}, "measured": ["The calculation began from the structure of COD 4119042 (Morris et al., Journal of the American Chemical Society, 2012, doi:10.1021/ja309386e)."], "notes_on_the_results": {"notes": ["Relaxed Rb₄Ge(P₂Se₆)₂: space group Pca2_1, 84 atoms in the primitive cell, 29.38 Å³ per atom, 4.00 g/cm³", "Neighbours: Rb1 has 9 Se at 3.43 to 3.94 Å [1 more Se at 4.28 Å]. Rb2 has 10 Se at 3.45 to 4.22 Å [1 more Se at 4.70 Å]. Rb3 has 8 Se at 3.39 to 3.99 Å and 1 Ge at 3.96 Å [1 more Se at 4.16 Å]. Rb4 has 10 Se at 3.40 to 4.24 Å, 1 Rb at 4.11 Å and 1 Ge at 4.12 Å [1 more Se at 4.39 Å]. Ge has 4 Se (3 at 2.40 and 1 at 2.41 Å) [GeSe₄ tetrahedron, angles 102 to 117°]. P1, P2, P3 and P4 have 3 Se at 2.15 to 2.36 Å and 1 P at 2.28 to 2.29 Å. Se1 and Se8 have 1 P at 2.15 to 2.17 Å and 4 Rb at 3.39 to 3.94 Å. Se2 has 1 P at 2.32 Å, 1 Ge at 2.40 Å (P–Se–Ge 91°) and 2 Rb at 3.64 and 4.24 Å. Se3 has 1 P at 2.18 Å and 4 Rb at 3.54 to 3.99 Å. Se4 has 1 P at 2.33 Å, 1 Ge at 2.41 Å (P–Se–Ge 97°) and 2 Rb at 3.46 and 3.76 Å. Se5, Se9 and Se10 have 1 P at 2.15 to 2.18 Å and 3 Rb at 3.40 to 3.79 Å. Se6 has 1 P at 2.36 Å, 1 Ge at 2.40 Å (P–Se–Ge 91°) and 3 Rb (1 at 3.53, 1 at 3.75 and 1 at 4.11 Å). Se7 has 1 P at 2.16 Å and 4 Rb (3 at 3.43 to 3.51 and 1 at 4.11 Å). Se11 has 1 P at 2.36 Å, 1 Ge at 2.40 Å (P–Se–Ge 99°) and 3 Rb (1 at 3.59, 1 at 3.64 and 1 at 4.22 Å). Se12 has 1 P at 2.15 Å and 2 Rb at 3.43 and 3.68 Å. The shortest Rb–P distance is 3.79 Å.", "DFT ends in this structure both from the starting structure and from a learned potential's guess.", "Formation energy: −0.535 eV per atom, from bcc Rb (space group Im-3m), Ge (space group Fd-3m), black P (space group Cmce; measured enthalpies usually start from red P or else from white P, which lies higher) and trigonal Se (space group P3_121).", "Magnetism: no moments survive from a start with parallel spins.", "Band gap (vdW-DF-cx): 1.25 eV, indirect, from Γ to a point near k = (0, 0.13, 0). At their nearest, the two edges' k-points lie 0.12 Å⁻¹ apart. The least direct gap is 1.26 eV, at a point near k = (0, 0.2, 0). Here k is in the reciprocal axes of the conventional cell."]}, "run_times": {"this_calculation": ["The learned potential PET-MAD, first guess at the structure, which DFT may not use (84 atoms): 20 s on 4 vCPUs (AMD EPYC).", "VASP, vdW-DF-cx single point, 3 runs (84 atoms): from 24 min (4 k-points, spin-polarised, light settings) to 56 min (12 k-points) on 32 vCPUs, summing to 1.8 h.", "The learned potential PET-OMat, finite-difference Hessian to precondition DFT's relaxation, 2 runs (84 atoms): 25 to 32 s each on 4 vCPUs (AMD EPYC).", "VASP, vdW-DF-cx relaxation, 2 runs (84 atoms, 4 k-points): 2.3 h (5 steps) and 2.7 h (9 steps) on 32 vCPUs.", "VASP, vdW-DF-cx single point with band energies (84 atoms, 6 k-points, bands at 70 k-points): 3.9 h on 32 vCPUs (AMD EPYC).", "Together these used 343 vCPU-hours."]}}